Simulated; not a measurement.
{"formula": "La5Cu2Sn", "space_group": "I4/mcm", "property": "Mössbauer parameters", "of": {"nucleus": "119Sn"}, "method": {"name": "r²SCAN", "program": "dft", "known_error": "In our tests its isomer shifts missed 27 measured ones by 0.12 mm/s on average, and its splittings were typically a quarter off, and too large for tin(II)."}, "notes": ["The parameters are for atoms at rest. Velocities are for the γ ray of 23.87 keV. The splitting has the sign of eQVzz, for the excited level's tabulated quadrupole moment Q of −132 mb (Stone, IAEA, INDC(NDS)-0833, 2021).", "The hyperfine field rests on the calculated magnetic order, leaves out its orbital and dipolar parts, and isn't given as a value. At Sb in Pd₂MnSb it was 15% too large (Phys. Rev. C 13, OSTI 7362589).", "The isomer shift is against CaSnO₃ or SnO₂, from the density at the nucleus by a straight line that is fitted to the measured shifts of 27 sites. How well it ranks similar crystals hasn't been tested.", "Spin–orbit coupling is left out, which can move the gradients at and beside Sn. In our tests it moved some heavy elements' by next to nothing, and Bi's in Bi₂Se₃ by over half.", "The gradients are those of the magnetic state, whose order, uneven filling of the orbitals or slight distortion can give a site a gradient or an asymmetry that the structure's symmetry forbids."], "caution": "The crystal's structure or ground state is in some doubt; see the notes after the results.", "values": {"sites": {"Sn": {"isomer_shift_mm_per_s": 1.82, "quadrupole_splitting_mm_per_s": 0.6, "Vzz_1e21_V_per_m2": -7.19, "asymmetry": 0, "Vzz_axis": "along c (towards a neighbouring La)", "contact_hyperfine_field_T": null}}}, "structure": {"cell": {"a": 8.35, "c": 13.579}, "sites": [["La", "4c", 0, 0, 0], ["La", "16l", 0.1577, 0.6577, 0.1424], ["Cu", "8h", 0.3748, 0.8748, 0], ["Sn", "4a", 0, 0, 0.25]], "relaxed_in": "r²SCAN", "starting_structure": "a calculated one from the Alexandria database"}, "ground_state": {"method": "r²SCAN", "program": "dft", "energy_above_hull_meV_per_atom": 22, "magnetic_order": "ferromagnetic"}, "notes_on_the_results": {"notes": ["At Sn the calculation gives a contact hyperfine field of −1.0 T, counted as positive along the crystal's net spin moment.", "By Löwdin's projections, Sn's valence shell holds 1.37 s and 3.15 p electrons, of which the p orbital along the axis of Vzz holds 1.09 electrons, and the two across it 1.03 each on average. These counts move charge from anions to cations, so they compare only between sites with like neighbours, and to about 0.03 electron. In our tests an imbalance of under 0.2 electron followed the gradient poorly. In a few test crystals an s electron was worth about +3.6 mm/s of shift, and a p electron −0.4.", "The remaining notes are on the crystal's structure and ground state.", "DFT often gives a metal weak moments that the real one lacks, so this one's may not be real."]}, "run_times": {"this_property": ["r²SCAN single point with electric field gradients, 2 runs (16 atoms, spin-polarised): 44 s (200 k-points) and 3.1 min (432 k-points) on 16 vCPUs.", "r²SCAN single point (16 atoms, 200 k-points, spin-polarised): 61 s on 16 vCPUs (AMD EPYC).", "Together these used 78 vCPU-minutes."]}}